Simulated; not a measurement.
{"formula": "AgIn3Sb2Te2", "space_group": "P-4m2", "property": "Seebeck coefficient against doping and temperature", "of": {"carriers": "electrons"}, "method": {"name": "Boltzmann equation at a constant relaxation time, on HSE06's bands with spin–orbit coupling, as our own script fitted them to its levels and r²SCAN's", "program": "The DFT code and BoltzTraP2 26.3.1", "known_error": "In our tests on five undoped semimetals at 300 K, it had the wrong sign in two, and missed the measured coefficients by 8 to 79 μV/K, while it gave another, Fe₂VAl, a false gap of about 1 eV. In later tests with the DFT code on ScAs and WSi₂, whose bands overlap by over 1 eV, it had the right signs, and missed their small coefficients by up to 7 μV/K. In our tests on 16 doped crystals with gaps under 1 eV in r²SCAN, it missed 66 measured coefficients by 20 μV/K in the median, and nine in ten by under 70. Our checks add no k-points between the lines that a note describes, so a value can occasionally be off by several times what they show, above all where many bands cross near an edge, as in a supercell."}, "notes": ["The undoped values hang on the gap, and the coefficient above all on the assumption that electrons and holes have the same relaxation time. At 300 K they hold only for a perfect crystal, since a real one's defects can outnumber so few carriers.", "Each mass is that of one parabolic band with as many electrons and the same conductivity or Seebeck coefficient. Those are of the electrons alone, and count the undoped crystal's own among them.", "The values without an axis are for grains of all orientations side by side.", "While one sign of carrier conducts, the coefficient depends on how the relaxation time changes with energy, and not on its length. The second set of values has scattering in proportion to the density of states, which in doped crystals missed measurements by more, nearly always falling short, and sometimes had the wrong sign.", "Doping only moves the Fermi level in the static crystal's bands, which is crude at 10²¹ per cm³. Phonon drag and polarons are left out, and whether the crystal can be so doped or so heated isn't calculated.", "The remaining notes are on the crystal's structure and ground state.", "r²SCAN+rVV10 puts Cu's and Ag's filled d levels too high, so such a compound's gap is typically 0.6 to 1.1 eV too narrow, and can close."], "caution": "Some of these results are doubtful; see the notes after them.", "values": {"net_doping_per_cm3": [1e+18, 1e+19, 1e+20, 1e+21], "seebeck_coefficient_microvolt_per_K": {"300 K": [-110, -40, null, null], "600 K": [-185, -85, null, null], "900 K": [-161, -139, null, null]}, "seebeck_coefficient_with_scattering_by_density_of_states_microvolt_per_K": {"300 K": [-52, -3, null, null], "600 K": [-112, -10, null, null], "900 K": [-118, -30, null, null]}, "seebeck_coefficient_by_axis_microvolt_per_K": {"a": {"300 K": [-110, -40, null, null], "600 K": [-184, -85, null, null], "900 K": [-158, -141, null, null]}, "c": {"300 K": [-111, -41, null, null], "600 K": [-186, -85, null, null], "900 K": [-168, -137, null, null]}}, "conductivity_over_relaxation_time_1e18_per_ohm_m_s": {"300 K": [0.54, 3.1, null, null], "600 K": [0.48, 2.9, null, null], "900 K": [0.76, 2.6, null, null]}, "conductivity_over_relaxation_time_by_axis_1e18_per_ohm_m_s": {"a": {"300 K": [0.55, 3.1, null, null], "600 K": [0.49, 3.0, null, null], "900 K": [0.79, 2.7, null, null]}, "c": {"300 K": [0.51, 3.0, null, null], "600 K": [0.46, 2.8, null, null], "900 K": [0.72, 2.5, null, null]}}, "undoped_seebeck_coefficient_microvolt_per_K": {"300 K": -369, "600 K": -186, "900 K": -138}, "undoped_seebeck_coefficient_with_scattering_by_density_of_states_microvolt_per_K": {"300 K": -433, "600 K": -206, "900 K": -138}, "undoped_seebeck_coefficient_by_axis_microvolt_per_K": {"a": {"300 K": -370, "600 K": -184, "900 K": -132}, "c": {"300 K": -367, "600 K": -189, "900 K": -150}}, "undoped_conductivity_over_relaxation_time_1e18_per_ohm_m_s": {"300 K": 0.0046, "600 K": 0.16, "900 K": 0.62}, "undoped_conductivity_over_relaxation_time_by_axis_1e18_per_ohm_m_s": {"a": {"300 K": 0.0047, "600 K": 0.16, "900 K": 0.64}, "c": {"300 K": 0.0044, "600 K": 0.15, "900 K": 0.58}}, "undoped_carriers_of_each_sign_per_cm3": {"300 K": 6300000000000000.0, "600 K": 2.9e+17, "900 K": 1.5e+18}, "fermi_level_above_the_conduction_band_bottom_eV": {"300 K": [0.08, 0.28, null, null], "600 K": [0.05, 0.26, null, null], "900 K": [0.04, 0.22, null, null]}, "conductivity_mass_in_electron_masses": {"300 K": [0.052, 0.091, null, null], "600 K": [0.063, 0.097, null, null], "900 K": [0.082, 0.11, null, null]}, "seebeck_mass_in_electron_masses": {"300 K": [0.04, 0.063, null, null], "600 K": [0.047, 0.07, null, null], "900 K": [0.062, 0.087, null, null]}, "highest_power_factor_over_relaxation_time_1e10_W_per_m_K2_s": {"300 K": 1.4, "600 K": 6.3, "900 K": 16}, "doping_at_that_power_factor_per_cm3": {"300 K": 4e+19, "600 K": 6e+19, "900 K": 8e+19}, "seebeck_coefficient_at_that_power_factor_microvolt_per_K": {"300 K": -41, "600 K": -81, "900 K": -118}, "with_a_coefficient_of_at_least_100_microvolt_per_K": {"highest_power_factor_over_relaxation_time_1e10_W_per_m_K2_s": {"300 K": 0.66, "600 K": 2.0}, "doping_at_that_power_factor_per_cm3": {"300 K": 6e+17, "600 K": 6e+18}, "seebeck_coefficient_at_that_power_factor_microvolt_per_K": {"300 K": -135, "600 K": -101}}, "gap_of_these_bands_eV": 0.27}, "structure": {"cell": {"a": 4.579, "c": 13.006}, "sites": [["Ag", "1a", 0, 0, 0], ["In", "1d", 0, 0, 0.5], ["In", "2f", 0.5, 0.5, 0.2484], ["Sb", "2g", 0, 0.5, 0.3739], ["Te", "2g", 0, 0.5, 0.88]], "relaxed_in": "r²SCAN+rVV10", "starting_structure": "a calculated one, made by putting other elements into a structure from the Materials Project or the Crystallography Open Database and relaxing it with the learned potential PET-OMat"}, "ground_state": {"method": "r²SCAN+rVV10", "program": "dft", "energy_above_hull_meV_per_atom": 12, "magnetic_order": "none"}, "notes_on_the_results": {"notes": ["The bands are r²SCAN's, corrected by a fit to HSE06's own levels at 60 k-points. Near the edges the fit misses a point that is left out of it by about 24 meV, on average.", "The bands have a gap of 0.27 eV, against a gap of 0.01 eV in r²SCAN with spin–orbit coupling.", "The sums count the calculated bands' states within 1.2 eV of the band edges, with BoltzTraP2's limit on the Fermi function's argument (fd._FD_XMAX) set to 60. For the second set, our script finds the mean squared velocity at each energy in bins of 0.005 meV, on up to eight randomly shifted k-meshes.", "BoltzTraP2 interpolated the bands from 388 k-points that symmetry leaves distinct, and misses further points near the edges by about 5 meV. The crystal's lattice planes lie up to 13.0 Å apart, so each k-point near a band edge was put on a line of 16 across the zone, at right angles to those planes. As a check, the sums were repeated with lines of half as many, and with a Fourier series that is smoother from one line to the next, and on a coarser mesh of the interpolated bands, each time with other random shifts. That changes the given tables of Seebeck coefficients and conductivities by 2% or less, with a coefficient's size taken as at least 86 μV/K and at most 500.", "The undoped crystal's own electrons and holes change the coefficient by 10 μV/K or more up to 10¹⁸ per cm³ at 600 K and up to 10¹⁸ at 900 K, and the second set's often at heavier doping and lower temperature too. Those values hang on the gap, and on giving electrons and holes the same relaxation time.", "A null Seebeck coefficient at one doping is where the Fermi level would lie over 0.5 eV beyond the gap, which wasn't calculated.", "The highest power factor is sought among the dopings of 10¹⁷ to 10²¹ per cm³ that give the coefficient the carriers' own sign, and leave the Fermi level within 0.5 eV of the gap. At 300, 600 and 900 K it is still rising at one of those limits. At 300 and 600 K its coefficient is under 100 μV/K in size, so the carriers' own conduction of heat would leave a poor thermoelectric."]}, "run_times": {"this_property": ["r²SCAN single point, 2 runs (8 atoms): 15 s (32 k-points) and 16 s (128 k-points) on 4 vCPUs.", "r²SCAN single point with band energies, 3 runs (8 atoms, 100 k-points): from 12 s (bands at 3 k-points) to 28 s (bands at 66 k-points) on 4 vCPUs (AMD EPYC), summing to 53 s.", "r²SCAN+SOC single point with band energies, 8 runs (8 atoms, 100 k-points): from 15 s (bands at 6 k-points) to 66 s (bands at 92 k-points) on 16 vCPUs, summing to 5.0 min.", "Gaussian-process model of a hybrid's correction to the bands, 5 runs: 1 to 2 s each on 4 vCPUs (AMD EPYC), summing to 9 s.", "HSE06+SOC single point with band energies, 4 runs (8 atoms, 16 k-points, light settings): from 4.7 min to 9.4 min (both of those: bands at 12 k-points) on 16 vCPUs, summing to 25 min.", "BoltzTraP2, band interpolation and Boltzmann transport, 4 runs (8 atoms, 12 bands): from 15 s (234 irreducible k-points) to 33 s (388 irreducible k-points) on 4 vCPUs (AMD EPYC), summing to 88 s.", "Together these used 8.1 vCPU-hours."]}}